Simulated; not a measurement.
{"formula": "LuTe3", "space_group": "Cmcm", "property": "Seebeck coefficient against doping and temperature", "of": {"carriers": "holes"}, "method": {"name": "Boltzmann equation at a constant relaxation time, on r²SCAN's bands with spin–orbit coupling and without rVV10", "program": "The DFT code and BoltzTraP2 26.3.1", "known_error": "In our tests on six undoped semimetals at 300 K, it had the wrong sign in four, and missed the measured coefficients by 9 to 177 μV/K. In later tests with the DFT code on ScAs and WSi₂, whose bands overlap by over 1 eV, it had the right signs, and missed their small coefficients by up to 7 μV/K. Our only test on a doped crystal whose bands overlap by over 0.1 eV in r²SCAN was Cu₃SbSe₄, which is really a semiconductor, and there it missed measured coefficients by up to 340 μV/K. Our checks add no k-points between the lines that a note describes, so a value can occasionally be off by several times what they show, above all where many bands cross near an edge, as in a supercell."}, "notes": ["Each mass is that of one parabolic band with as many holes and the same conductivity or Seebeck coefficient. Those are of the holes alone, and count the undoped crystal's own among them. The Seebeck mass is null where no such band was found.", "While one sign of carrier conducts, the coefficient depends on how the relaxation time changes with energy, and not on its length. The second set of values has scattering in proportion to the density of states, which in doped crystals missed measurements by more, nearly always falling short, and sometimes had the wrong sign. Among undoped semimetals it had the measured sign in CoSi, NbP, NbAs, TaAs and ScAs, but on r²SCAN's bands not in Fe₂VAl.", "Doping only moves the Fermi level in the static crystal's bands, which is crude at 10²¹ per cm³. Phonon drag and polarons are left out, and whether the crystal can be so doped or so heated isn't calculated."], "caution": "Some of these results are doubtful; see the notes after them.", "values": {"net_doping_per_cm3": [1e+18, 1e+19, 1e+20, 1e+21], "seebeck_coefficient_microvolt_per_K": {"300 K": [-4, -4, -4, -4], "600 K": [-7, -7, -7, -9], "900 K": [-10, -10, -10, -13]}, "seebeck_coefficient_with_scattering_by_density_of_states_microvolt_per_K": {"300 K": [-19, -19, -22, -28], "600 K": [-31, -31, -34, -46], "900 K": [-39, -39, -41, -55]}, "seebeck_coefficient_by_axis_microvolt_per_K": {"a": {"300 K": [-4, -4, -4, -4], "600 K": [-7, -7, -7, -9], "900 K": [-10, -10, -10, -13]}, "b": {"300 K": [3, 3, 3, 14], "600 K": [12, 12, 13, 31], "900 K": [29, 30, 32, 54]}, "c": {"300 K": [-4, -4, -4, -4], "600 K": [-7, -7, -7, -9], "900 K": [-10, -10, -10, -13]}}, "conductivity_over_relaxation_time_1e18_per_ohm_m_s": {"300 K": [720, 720, 710, 680], "600 K": [720, 720, 720, 680], "900 K": [720, 720, 720, 680]}, "conductivity_over_relaxation_time_by_axis_1e18_per_ohm_m_s": {"a": {"300 K": [1000, 1000, 1000, 960], "600 K": [1000, 1000, 1000, 960], "900 K": [1000, 1000, 1000, 960]}, "b": {"300 K": [4.0, 4.0, 4.1, 4.5], "600 K": [4.1, 4.1, 4.2, 4.7], "900 K": [4.3, 4.3, 4.3, 5.1]}, "c": {"300 K": [1100, 1100, 1100, 1100], "600 K": [1100, 1100, 1100, 1100], "900 K": [1100, 1100, 1100, 1100]}}, "undoped_seebeck_coefficient_microvolt_per_K": {"300 K": -4, "600 K": -7, "900 K": -10}, "undoped_seebeck_coefficient_with_scattering_by_density_of_states_microvolt_per_K": {"300 K": -19, "600 K": -31, "900 K": -39}, "undoped_seebeck_coefficient_by_axis_microvolt_per_K": {"a": {"300 K": -4, "600 K": -7, "900 K": -10}, "b": {"300 K": 3, "600 K": 12, "900 K": 29}, "c": {"300 K": -4, "600 K": -7, "900 K": -10}}, "undoped_conductivity_over_relaxation_time_1e18_per_ohm_m_s": {"300 K": 720, "600 K": 720, "900 K": 720}, "undoped_conductivity_over_relaxation_time_by_axis_1e18_per_ohm_m_s": {"a": {"300 K": 1000, "600 K": 1000, "900 K": 1000}, "b": {"300 K": 4.0, "600 K": 4.1, "900 K": 4.3}, "c": {"300 K": 1100, "600 K": 1100, "900 K": 1100}}, "undoped_carriers_of_each_sign_per_cm3": {"300 K": 4.6e+21, "600 K": 4.6e+21, "900 K": 4.6e+21}, "fermi_level_below_the_valence_band_top_eV": {"300 K": [2.75, 2.75, 2.76, 2.86], "600 K": [2.74, 2.74, 2.75, 2.85], "900 K": [2.73, 2.73, 2.74, 2.84]}, "conductivity_mass_in_electron_masses": {"300 K": [0.42, 0.42, 0.43, 0.46], "600 K": [0.43, 0.43, 0.43, 0.46], "900 K": [0.43, 0.43, 0.43, 0.46]}, "seebeck_mass_in_electron_masses": {"300 K": [null, null, null, null], "600 K": [null, null, null, null], "900 K": [null, null, null, null]}, "overlap_of_these_bands_eV": 3.97}, "structure": {"cell": {"a": 4.223, "b": 25.357, "c": 4.346}, "sites": [["Lu", "4c", 0, 0.1709, 0.25], ["Te", "4c", 0, 0.2937, 0.25], ["Te", "4c", 0, 0.5737, 0.25], ["Te", "4c", 0, 0.9262, 0.25]], "relaxed_in": "r²SCAN+rVV10", "starting_structure": "a calculated one from the Materials Project"}, "ground_state": {"method": "r²SCAN+rVV10", "program": "dft", "energy_above_hull_meV_per_atom": 30, "magnetic_order": "none"}, "notes_on_the_results": {"notes": ["The undoped crystal's own electrons and holes change the coefficient by 10 μV/K or more up to 10²⁰ per cm³ at 300 K, up to 10²¹ at 600 K and up to 10²¹ at 900 K, and the second set's often at heavier doping and lower temperature too. Those values, of which some even have their sign reversed, hang on the overlap, and on giving electrons and holes the same relaxation time. r²SCAN can close a real gap.", "The bands have an overlap of 3.97 eV, against an overlap of 4.04 eV without spin–orbit coupling. A narrow gap or an overlap can change much with the method, and these results with it.", "The sums count the calculated bands' states within 1.2 eV of the band edges, with BoltzTraP2's limit on the Fermi function's argument (fd._FD_XMAX) set to 60. For the second set, our script finds the mean squared velocity at each energy in bins of 0.005 meV, on up to eight randomly shifted k-meshes.", "BoltzTraP2 interpolated the bands from 1,367 k-points that symmetry leaves distinct, and misses further points in and around the overlap by about 8 meV. The crystal's lattice planes lie up to 12.7 Å apart, so each k-point near a band edge was put on a line of 12 across the zone, at right angles to those planes. As a check, the sums were repeated with lines of half as many, and with a Fourier series that is smoother from one line to the next, and on a coarser mesh of the interpolated bands, each time with other random shifts. That changes the given tables of Seebeck coefficients and conductivities by 3% or less, with a coefficient's size taken as at least 86 μV/K and at most 500.", "If the real crystal has a gap, even HSE06 may leave it too narrow or closed, since the structure was relaxed without one, which can move the bonds that set it.", "The undoped values hang on the overlap, and the coefficient above all on the assumption that electrons and holes have the same relaxation time.", "The values without an axis are for grains of all orientations side by side. It can conduct under 5% as well along b as it does at best, so the coefficient there is of little use, and a few carriers of the other sign can set it.", "No doping that was calculated gives the coefficient the carriers' own sign, so they have no power factor."]}, "run_times": {"this_property": ["r²SCAN single point, 2 runs (8 atoms): 8 s (60 k-points) and 26 s (480 k-points) on 4 vCPUs (AMD EPYC).", "r²SCAN single point with band energies (8 atoms, 243 k-points, bands at 179 k-points): 15 s on 16 vCPUs (AMD EPYC).", "r²SCAN+SOC single point with band energies, 7 runs (8 atoms, 240 k-points): from 31 s (bands at 50 k-points) to 60 s (bands at 136 k-points) on 16 vCPUs (AMD EPYC), summing to 5.4 min.", "r²SCAN+SOC single point with band energies, 3 runs (8 atoms, 240 k-points): from 65 s (bands at 187 k-points) to 2.0 min (bands at 186 k-points) on 16 vCPUs (Intel Xeon), summing to 4.3 min.", "BoltzTraP2, band interpolation and Boltzmann transport, 4 runs (8 atoms, 20 bands): from 80 s to 2.5 min (both of those: 1,367 irreducible k-points) on 4 vCPUs, summing to 8.0 min.", "Together these used 3.2 vCPU-hours."]}}